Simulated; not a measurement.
{"formula": "Ba4Fe3O10", "space_group": "I4/mmm", "property": "magnetic ground state among collinear orders", "method": {"name": "r²SCAN+U (U = 2.5 eV on Fe)", "program": "dft", "known_error": "On oxides and halides with a U in our tests, it told rightly whether a magnet has a net moment or is an antiferromagnet in 158 of 184, missed measured ordered moments by 0.3 μB on average, and gave an order to 10 of 11 that really have none. Its competing phases and elements may have used any of our builds. Put on one zero, their energies agreed within 0.13 meV per atom in nine of ten, but about one magnetic run in fifty ended in another state."}, "notes": ["The moments are spins alone, and a site's is that within a sphere whose radius is about 0.4 of its atom's shortest bond.", "A label such as Fe1 counts that element's sites, in the structure's order.", "The polarisation is averaged over about 0.1 eV."], "caution": "Some of these results are doubtful; see the notes after them.", "structure": {"cell": {"a": 3.98, "c": 28.997}, "sites": [["Ba", "4e", 0, 0, 0.2991], ["Ba", "4e", 0, 0, 0.4321], ["Fe", "2a", 0, 0, 0], ["Fe", "4e", 0, 0, 0.137], ["O", "4c", 0, 0.5, 0], ["O", "4e", 0, 0, 0.0708], ["O", "4e", 0, 0, 0.2028], ["O", "8g", 0, 0.5, 0.1375]], "relaxed_in": "r²SCAN+U (U = 2.5 eV on Fe)", "starting_structure": "a calculated one from the Alexandria database"}, "values": {"magnetic_order": "ferromagnetic", "kind_of_order_is_decided_in_this_method": true, "net_moment_μB_per_formula_unit": 12.0, "magnetisation_T": 0.61, "site_moments_μB": {"Fe1": 3.72, "Fe2": 3.43, "O1": 0.07, "O2": 0.05}, "spin_polarisation_at_fermi_level_percent": 97, "whole_band_gap_of_the_insulating_spin_eV": 1.17, "list_of_orders": [{"order": "parallel spins", "energy_meV_per_magnetic_atom": 0}, {"order": "spins opposed in none of the Fe1–Fe2 pairs at 3.97 Å, none of the Fe1–Fe1 pairs at 3.98 Å, none of the Fe2–Fe2 pairs at 3.98 Å and all at 7.13 Å", "energy_meV_per_magnetic_atom": 0.7}, {"order": "spins opposed in half of the Fe1–Fe2 pairs at 3.97 Å, none of the Fe1–Fe1 pairs at 3.98 Å, none of the Fe2–Fe2 pairs at 3.98 Å and all at 7.13 Å", "energy_meV_per_magnetic_atom": 27}, {"order": "spins opposed in all of the Fe1–Fe2 pairs at 3.97 Å, all of the Fe1–Fe1 pairs at 3.98 Å, all of the Fe2–Fe2 pairs at 3.98 Å and half at 7.13 Å", "energy_meV_per_magnetic_atom": 249}]}, "ground_state": {"method": "r²SCAN+U", "program": "dft", "energy_above_hull_meV_per_atom": 24}, "notes_on_the_results": {"notes": ["By their coarse meshes of k-points, the list's energies can be several meV off.", "Another structure of this formula, one built by analogy with a form of Ba₄Ru₃O₁₀, in space group Cmce, lies 10 meV per atom below the crystal.", "The pairs that O bridges at over 140° are Fe–O–Fe at 3.98 Å (179 to 180°).", "This is the lowest state found from 12 collinear starts. The list's distances and energies, per Fe, are from rougher runs with fewer k-points, on the structure relaxed from parallel spins. With the two compared states relaxed and with the full k-points, the best other state lies 4.1 meV per Fe higher. The list leaves out further states, from +29 up.", "The Fe ions lie on a symmetry axis and, by a rough count from the net moment, may have their d level partly filled, and no run started from a Jahn–Teller distortion that alternates from ion to ion. So r²SCAN+U could have missed a gap that needs such a distortion, or an order of the orbitals or charges.", "The electrons with a U may settle in several states, and this is the lowest that a search found in this cell.", "It is a half-metal, with its gap in the minority spin.", "The crystal comes out as a metal with its U, which suits insulators: a U favours moments, and an order of charges or orbitals that would open a gap can be missed."]}}